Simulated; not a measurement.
{"formula": "Ca2MnSbO6", "space_group": "P-1", "property": "Bader charges", "method": {"name": "r²SCAN+U (U = 1.7 eV on Mn), with Bader's analysis of the density", "program": "our DFT code", "known_error": "In our tests on over 100 crystals, our DFT code's and VASP's mean charges of an element differed by 0.01 e in the median, and by about 0.3 e at most, in perchlorates, where our DFT code's match a calculation with all the electrons."}, "notes": ["A Bader charge is not an oxidation state: in a salt it's usually smaller, and in an alloy it also counts how the atoms share the space.", "Our own script averages the atoms' charges, and gives any maximum of the density on a bond between two like atoms of a non-metal or metalloid to those atoms.", "The values leave out spin–orbit coupling.", "The remaining notes are on the crystal's structure and ground state.", "In our tests on oxides, the gap in r²SCAN with a U missed measured ones by 0.5 eV on average, and was about as often too wide as too narrow.", "r²SCAN+U can choose the wrong magnetic order, or give one to a crystal that really has none."], "values": {"mean_charges_e": {"Ca": 1.61, "Mn": 1.86, "Sb": 3.04, "O": -1.35}, "mean_basin_volumes_Å3": {"Ca": 11.4, "Mn": 7.9, "Sb": 8.8, "O": 13.0}}, "structure": {"cell": {"a": 5.502, "b": 5.644, "c": 7.573, "alpha": 89.55, "beta": 89.63, "gamma": 85.88}, "sites": [["Ca", "2i", 0.0021, 0.5518, 0.2498], ["Ca", "2i", 0.4838, 0.0514, 0.249], ["Mn", "1a", 0, 0, 0], ["Mn", "1h", 0.5, 0.5, 0.5], ["Sb", "1b", 0, 0, 0.5], ["Sb", "1e", 0.5, 0.5, 0], ["O", "2i", 0.0935, 0.0288, 0.7537], ["O", "2i", 0.184, 0.2772, 0.4508], ["O", "2i", 0.219, 0.3143, 0.0438], ["O", "2i", 0.2961, 0.802, 0.0469], ["O", "2i", 0.3027, 0.7921, 0.4493], ["O", "2i", 0.4085, 0.5343, 0.7455]], "relaxed_in": "r²SCAN+U (U = 1.7 eV on Mn)", "starting_structure": "a calculated one from the Materials Project"}, "ground_state": {"method": "r²SCAN+U", "program": "our DFT code", "energy_above_hull_meV_per_atom": 0, "magnetic_order": "antiferromagnetic"}, "run_times": {"this_property": ["Our DFT code, r²SCAN+U single point with Bader charges (40 atoms, 90 k-points, spin-polarised): 74 s on 16 vCPUs (AMD EPYC)."]}}